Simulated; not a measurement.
{"formula": "Ta2VC2", "space_group": "R-3m", "property": "Bader charges", "method": {"name": "r²SCAN, with Bader's analysis of the density", "program": "our DFT code", "known_error": "In our tests on over 100 crystals, our DFT code's and VASP's mean charges of an element differed by 0.01 e in the median, and by about 0.3 e at most, in perchlorates, where our DFT code's match a calculation with all the electrons."}, "notes": ["A Bader charge is not an oxidation state: in a salt it's usually smaller, and in an alloy it also counts how the atoms share the space.", "Our own script averages the atoms' charges, and gives any maximum of the density on a bond between two like atoms of a non-metal or metalloid to those atoms.", "Electrons between the atoms, as in an electride, count as an atom's unless the density has a maximum there.", "The values leave out spin–orbit coupling."], "structure": {"cell": {"a": 3.084, "c": 21.634}, "sites": [["Ta", "6c", 0, 0, 0.2234], ["V", "3a", 0, 0, 0], ["C", "6c", 0, 0, 0.3885]], "relaxed_in": "r²SCAN", "starting_structure": "a calculated one from the Materials Project"}, "values": {"mean_charges_e": {"Ta": 1.06, "V": 1.55, "C": -1.83}, "mean_basin_volumes_Å3": {"Ta": 14.7, "V": 7.9, "C": 11.0}}, "ground_state": {"method": "r²SCAN", "program": "our DFT code", "energy_above_hull_meV_per_atom": 66, "magnetic_order": "none"}, "run_times": {"this_property": ["Our DFT code, r²SCAN single point with Bader charges (5 atoms, 2,000 k-points): 18 s on 4 vCPUs (AMD EPYC)."]}}